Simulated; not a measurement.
{"formula": "BaCd(CO3)2", "space_group": "R-3", "property": "relaxed structure and formation energy", "method": {"name": "r²SCAN", "program": "dft", "known_error": "On oxides and halides in our tests, it missed measured formation enthalpies by 0.07 eV per atom and volumes by 1% on average. Its competing phases and elements may have used any of our builds. Put on one zero, their energies agreed within 0.13 meV per atom in nine of ten, but about one magnetic run in fifty ended in another state."}, "notes": ["A learned potential took the relaxation's first steps, and DFT finished it. No distortion of lower symmetry was looked for, except any that an order of spins or orbitals brings, so the crystal may be unstable against one.", "The hull is built from a list of measured and predicted phases of these elements, in the same method. Most of those were relaxed by a learned potential and then loosely by DFT, which in a few left the potential's cell as it was.", "The formation energy is relative to bcc Ba, hcp Cd, graphite and O₂ molecules.", "Our list of phases has no other structure of this formula, so none was compared.", "The gap in r²SCAN is typically 20 to 30% too narrow, by our tests."], "structure": {"cell": {"a": 5.176, "c": 17.956}, "sites": [["Ba", "3a", 0, 0, 0], ["Cd", "3b", 0, 0, 0.5], ["C", "6c", 0, 0, 0.2423], ["O", "18f", 0.0605, 0.2732, 0.2441]], "relaxed_in": "r²SCAN", "before_relaxation": {"source": "a calculated one, made by putting other elements into a structure from the Materials Project or the Crystallography Open Database and relaxing it with the learned potential PET-OMat", "space_group": "R-3", "cell": {"a": 5.239, "c": 18.389}, "sites": [["Ba", "3a", 0, 0, 0], ["Cd", "3b", 0, 0, 0.5], ["C", "6c", 0, 0, 0.2408], ["O", "18f", 0.0462, 0.2681, 0.2426]]}}, "values": {"formation_energy_eV_per_atom": -1.948, "energy_above_hull_meV_per_atom": 31, "cohesive_energy_eV_per_atom": 5.49, "band_gap_eV": 4.18, "gap_is_direct": false, "least_direct_gap_eV": 4.42, "density_g_per_cm3": 4.42, "volume_Å3_per_atom": 13.89, "magnetic_order": "none", "dimensions_of_bonding": 3, "is_polar": false, "nearest_neighbours_Å": {"C–O": 1.29, "Cd–O": 2.28, "Ba–O": 2.73}, "neighbours": {"Ba": "6 O at 2.73 Å [BaO₆ octahedron; 6 more O at 3.40 Å]", "Cd": "6 O at 2.28 Å [CdO₆ octahedron, angles 87 to 93°]", "C": "3 O at 1.29 Å", "O": "1 C at 1.29 Å, 1 Cd at 2.28 Å (C–O–Cd 132°) and 1 Ba at 2.73 Å"}, "lowest_mixture_of_other_formulas": [{"formula": "BaCO3", "space_group": "Pnma", "share_of_atoms": 0.5, "formation_energy_eV_per_atom": -2.45, "structure_is_from": "the Materials Project"}, {"formula": "CdCO3", "space_group": "R-3c", "share_of_atoms": 0.5, "formation_energy_eV_per_atom": -1.508, "structure_is_from": "the Materials Project"}], "energy_above_that_mixture_meV_per_atom": 31}, "notes_on_the_results": {"notes": ["Through its 6 O, Ba shares corners with 6 Cd and 6 C. Through its 6 O, Cd shares corners with 6 Ba and 6 C. Through its 3 O, C shares corners with 3 Ba and 3 Cd.", "No moments survive from a start with parallel spins.", "The band gap is indirect, from the zone-boundary point k = (0.5, 0, 0.5) to Γ. The least direct gap lies at Γ. Here k is in the reciprocal axes of the conventional cell."]}, "run_times": {"relaxation_and_ground_state": ["The learned potential PET-MAD, first guess at the structure, which DFT may not use (10 atoms): 12 s on 4 vCPUs (AMD EPYC).", "r²SCAN single point, 2 runs (10 atoms): 5 s (81 k-points, spin-polarised) and 8 s (245 k-points) on 4 vCPUs.", "r²SCAN relaxation (10 atoms, 81 k-points, 6 steps): 13 s on 4 vCPUs (Intel Xeon Platinum 8488C).", "r²SCAN single point with band energies, 2 runs (10 atoms, 81 k-points): 9 s (bands at 19 k-points) and 12 s (bands at 89 k-points) on 4 vCPUs (Intel Xeon).", "r²SCAN single point with band energies (10 atoms, 81 k-points, bands at 42 k-points): 3 s on 16 vCPUs (AMD EPYC).", "Together these used 4.7 vCPU-minutes."]}}